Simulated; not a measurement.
{"material": "Pbcn FeAl₃Si₂(100) on P6₃/mmc Mg(10-11)", "family": "joints between two conductors", "design": {"substrate": "Mg", "film": "FeAl3Si2", "fit": 1}, "method": "One abrupt interface between two stoichiometric slabs in vacuum, at 0 K, with the film strained to the substrate. Indices are on the axes of each space group's standard setting. Each crystal was relaxed beforehand in r²SCAN+rVV10 in VASP. The learned potential PET-MAD ranked its faces and endings, and with D3 chose the arrangement, and but for magnetic metals and some other magnets set the film's thinning and inner displacements and each slab's far face, which DFT holds as they are. r²SCAN+rVV10 in our DFT code (PAW, 480 eV, dipole correction) relaxed up to 6 Å on each side of the interface, and the same atoms of each slab alone, for up to three pairs of endings. The values are those of the pair with the highest work of separation less the cost of its two cuts, which is the potential's less what the bare slabs gain in DFT.", "check_against_measurements": {"summary": "The works were compared with published values for 30 pairs. The 6 pairs of solid elements, whose values rest on estimated surface energies, were 0.27 J/m² off (root mean square), but the 24 of a metal on a carbide, nitride or boride, mostly measured as liquid drops and then raised by 28% (the median by which the solid metals' calculated surface energies exceed their liquids' measured surface tensions), were 1.3 J/m² too high on average, and their differences hardly beat predicting none (1.15 against 1.26 J/m²). The work functions of 41 faces, nearly all of elements, were 0.31 eV off, and 0.11 eV too low on average. Works between other compounds, and the distance, are unchecked. About a fifth of the library was added after this comparison: most of its magnets, ordered alloys and semimetals, every crystal of over 24 atoms, and those with Pr, Nd or a noble gas.", "properties": {"work of separation": {"bar": "missed, with an error in a change of 1.18 J/m², against a bar of 0.45 and 1.44 for predicting no change", "least_change_taken_as_resolved": "1.45 J/m²"}, "contact potential": {"bar": "missed, with an error in a change of 0.41 eV, against a bar of 0.30 and 0.82 for predicting no change", "least_change_taken_as_resolved": "0.45 eV"}}}, "warnings": ["Nothing tests how far the two crystals would react in time, or whether this interface could be grown. Other faces, endings or oxygen contents can give very different values."], "substrate": {"formula": "Mg", "space_group": "P6_3/mmc", "lattice_lengths_A": [3.142, 3.142, 5.236], "face": "(10-11)", "cells_in_the_ending": 1, "outer_planes_before_relaxing": "Mg, Mg at 0.4 Å, Mg at 2.4 Å, Mg at 2.8 Å", "bare_work_function_eV": 3.85}, "film": {"formula": "FeAl3Si2", "space_group": "Pbcn", "lattice_lengths_A": [6.012, 6.014, 9.382], "face": "(100)", "cells_in_the_ending": 1, "outer_planes_before_relaxing": "Al₂Si₂, Fe₂Al₂ at 1.0 Å, Al₂Si₂ at 1.9 Å", "on_the_relaxed_bare_face": "each element's outermost atom lies at a depth of 0.0 Å for Al, 0.1 Å for Si and 1.3 Å for Fe", "note": "The lattice lengths are the unstrained crystal's, and the bare levels the strained film's.", "bare_work_function_eV": 4.57}, "fit": "2 cells of FeAl₃Si₂(100) on 6 of Mg(10-11), with [001] along [1-210], in 111.2 Å² and 156 atoms; the film is strained by +0.5% and −1.9% in the plane and +0.5% along its normal", "values": {"work_of_separation_J_per_m2": 1.67, "shortest_distance_across_A": 2.61, "contact_potential_eV": 0.71}, "standard_errors": {}, "definitions": {"work_of_separation_J_per_m2": "The energy to part the interface into two relaxed slabs, with the film still strained.", "shortest_distance_across_A": "The shortest distance between an atom of the substrate and one of the film.", "contact_potential_eV": "The film's work function less the substrate's, on the bare faces that join."}, "search": ["the learned potential PET-MAD, with D3's dispersion, relaxed 32 placings, and has a work of separation of 1.93 J/m² for this one", "Mg ends, before relaxing and in one cell of its face, in Mg, Mg at 0.4 Å, Mg at 2.4 Å, Mg at 2.8 Å", "FeAl₃Si₂ ends, before relaxing and in one cell of its face, in Al₂Si₂, Fe₂Al₂ at 1.0 Å, Al₂Si₂ at 1.9 Å"], "other_endings": [], "bonding": "shortest distance across 2.61 Å (Si–Mg, the film's atom first); contacts within 1.17 times their covalent radii and 0.7 Å of both atoms' shortest: Si–Mg 8.1 per nm² at 2.61–2.91 Å, Al–Mg 14.4 per nm² at 2.78–3.06 Å, Fe–Mg 4.5 per nm² at 2.79–3.18 Å", "structure": {"cell_A": [[-9.425, 0.0, 0.0], [0.0, -11.802, 0.0], [0.0, 0.0, 36.0]], "symbols": "Mg Mg Mg Mg Mg Mg Mg Mg Mg Mg Mg Mg Mg Mg Mg Mg Mg Mg Mg Mg Mg Mg Mg Mg Mg Mg Mg Mg Mg Mg Mg Mg Mg Mg Mg Mg Mg Mg Mg Mg Mg Mg Mg Mg Mg Mg Mg Mg Mg Mg Mg Mg Mg Mg Mg Mg Mg Mg Mg Mg Si Si Al Al Fe Fe Al Al Al Al Si Si Si Si Al Al Fe Fe Al Al Al Al Si Si Si Si Al Al Fe Fe Al Al Al Al Si Si Si Si Al Al Fe Fe Al Al Al Al Si Si Si Si Al Al Fe Fe Al Al Al Al Si Si Si Si Al Al Fe Fe Al Al Al Al Si Si Si Si Al Al Fe Fe Al Al Al Al Si Si Si Si Al Al Fe Fe Al Al Al Al Si Si", "substrate_atoms": 60, "positions_from_the_learned_potential_A": [[-7.85, -4.4, 6.55], [-7.85, -1.21, 6.9], [-6.28, -3.07, 8.93], [-7.85, -5.81, 9.36], [-7.85, -1.77, 11.36], [-6.28, -4.51, 11.76], [-6.29, -0.44, 13.99], [-7.91, -3.13, 14.04], [-5.65, -4.87, 16.86], [-7.13, -1.97, 16.66], [-4.71, -4.4, 6.55], [-4.71, -1.21, 6.9], [-3.14, -3.07, 8.93], [-4.71, -5.81, 9.36], [-4.71, -1.77, 11.36], [-3.14, -4.51, 11.76], [-3.19, -0.41, 13.75], [-4.84, -3.31, 14.13], [-2.69, -4.82, 16.45], [-3.84, -1.77, 16.31], [-6.28, -10.3, 6.55], [-6.28, -7.12, 6.9], [-4.71, -8.97, 8.93], [-6.28, -11.72, 9.36], [-6.28, -7.67, 11.36], [-4.71, -10.41, 11.76], [-4.7, -6.34, 13.82], [-6.19, -9.15, 14.19], [-5.37, -10.81, 16.93], [-4.03, -7.8, 16.32], [-1.57, -4.4, 6.55], [-1.57, -1.21, 6.9], [-9.42, -3.07, 8.93], [-1.57, -5.81, 9.36], [-1.57, -1.77, 11.36], [-0.0, -4.51, 11.76], [-0.08, -0.41, 13.87], [-1.63, -3.11, 14.19], [-8.97, -4.85, 16.13], [-0.75, -1.64, 16.96], [-3.14, -10.3, 6.55], [-3.14, -7.12, 6.9], [-1.57, -8.97, 8.93], [-3.14, -11.72, 9.36], [-3.14, -7.67, 11.36], [-1.57, -10.41, 11.76], [-1.54, -6.3, 13.94], [-3.04, -9.09, 13.98], [-2.29, -10.64, 16.41], [-0.87, -7.66, 16.95], [-9.42, -10.3, 6.55], [-9.42, -7.12, 6.9], [-7.85, -8.97, 8.93], [-9.42, -11.72, 9.36], [-9.43, -7.67, 11.36], [-7.85, -10.41, 11.76], [-7.77, -6.33, 13.79], [-9.4, -8.96, 14.16], [-8.36, -10.73, 16.22], [-7.25, -7.72, 16.6], [-1.22, -2.05, 29.35], [-5.5, -10.25, 29.28], [-6.78, -2.27, 29.45], [-2.71, -9.91, 29.06], [-6.2, -0.36, 28.23], [-1.54, -0.13, 28.2], [-8.59, -0.39, 28.54], [-3.87, -0.4, 28.6], [-0.37, -9.83, 27.72], [-5.12, -2.47, 27.46], [-7.09, -10.16, 27.36], [-2.39, -2.11, 27.21], [-2.32, -10.95, 26.31], [-7.08, -1.28, 26.32], [-5.07, -11.31, 26.21], [-0.36, -0.95, 26.16], [-1.48, -3.07, 25.28], [-6.21, -9.19, 25.32], [-3.85, -9.12, 25.3], [-8.57, -9.11, 25.41], [-2.56, -0.98, 24.49], [-7.27, -11.28, 24.5], [-5.33, -1.26, 24.33], [-0.61, -10.99, 24.31], [-0.61, -2.14, 23.3], [-5.33, -10.11, 23.3], [-7.28, -2.43, 23.16], [-2.55, -9.83, 23.11], [-6.21, -0.35, 22.32], [-1.49, -0.11, 22.31], [-8.57, -0.21, 22.33], [-3.86, -0.26, 22.34], [-0.31, -9.77, 21.41], [-5.03, -2.49, 21.38], [-7.1, -10.12, 21.34], [-2.39, -2.12, 21.34], [-2.4, -10.87, 20.41], [-7.15, -1.41, 20.43], [-5.15, -11.29, 20.17], [-0.44, -0.97, 20.14], [-1.56, -3.02, 19.39], [-6.23, -9.25, 19.38], [-3.84, -9.34, 18.88], [-8.57, -8.89, 18.93], [-2.84, -0.96, 18.8], [-7.51, -11.34, 18.79], [-5.41, -1.39, 18.54], [-0.69, -10.9, 18.46], [-1.22, -7.95, 29.35], [-5.5, -4.34, 29.28], [-6.78, -8.18, 29.45], [-2.71, -4.01, 29.06], [-6.2, -6.26, 28.23], [-1.54, -6.03, 28.2], [-8.59, -6.29, 28.54], [-3.87, -6.3, 28.6], [-0.37, -3.93, 27.72], [-5.12, -8.37, 27.46], [-7.09, -4.26, 27.36], [-2.39, -8.02, 27.21], [-2.32, -5.05, 26.31], [-7.08, -7.18, 26.32], [-5.07, -5.41, 26.21], [-0.36, -6.85, 26.16], [-1.48, -8.97, 25.28], [-6.21, -3.29, 25.32], [-3.85, -3.22, 25.3], [-8.57, -3.21, 25.41], [-2.56, -6.88, 24.49], [-7.27, -5.38, 24.5], [-5.33, -7.16, 24.33], [-0.61, -5.09, 24.31], [-0.61, -8.05, 23.3], [-5.34, -4.21, 23.29], [-7.28, -8.33, 23.16], [-2.56, -3.93, 23.12], [-6.21, -6.25, 22.31], [-1.5, -6.01, 22.31], [-8.58, -6.11, 22.33], [-3.87, -6.16, 22.33], [-0.33, -3.87, 21.41], [-5.02, -8.4, 21.39], [-7.12, -4.22, 21.33], [-2.37, -8.02, 21.33], [-2.44, -4.95, 20.43], [-7.13, -7.3, 20.43], [-5.2, -5.38, 20.15], [-0.44, -6.86, 20.12], [-1.52, -8.93, 19.38], [-6.28, -3.35, 19.36], [-3.89, -3.47, 18.82], [-8.62, -3.01, 18.94], [-2.85, -6.86, 18.79], [-7.62, -5.46, 18.73], [-5.44, -7.27, 18.52], [-0.84, -5.0, 18.46]], "relaxed_positions_A": [[-7.85, -4.4, 6.55], [-7.85, -1.21, 6.9], [-6.28, -3.07, 8.93], [-7.85, -5.81, 9.36], [-7.85, -1.77, 11.36], [-6.28, -4.51, 11.76], [-6.27, -0.43, 13.95], [-7.87, -3.15, 14.04], [-5.69, -4.81, 16.84], [-7.1, -1.92, 16.63], [-4.71, -4.4, 6.55], [-4.71, -1.21, 6.9], [-3.14, -3.07, 8.93], [-4.71, -5.81, 9.36], [-4.71, -1.77, 11.36], [-3.14, -4.51, 11.76], [-3.16, -0.42, 13.74], [-4.81, -3.29, 14.12], [-2.68, -4.83, 16.42], [-3.82, -1.76, 16.32], [-6.28, -10.3, 6.55], [-6.28, -7.12, 6.9], [-4.71, -8.97, 8.93], [-6.28, -11.72, 9.36], [-6.28, -7.67, 11.36], [-4.71, -10.41, 11.76], [-4.72, -6.32, 13.81], [-6.2, -9.15, 14.17], [-5.36, -10.8, 16.92], [-4.05, -7.76, 16.33], [-1.57, -4.4, 6.55], [-1.57, -1.21, 6.9], [-9.42, -3.07, 8.93], [-1.57, -5.81, 9.36], [-1.57, -1.77, 11.36], [0.0, -4.51, 11.76], [-0.06, -0.43, 13.85], [-1.6, -3.13, 14.17], [-8.98, -4.86, 16.14], [-0.75, -1.67, 16.93], [-3.14, -10.3, 6.55], [-3.14, -7.12, 6.9], [-1.57, -8.97, 8.93], [-3.14, -11.72, 9.36], [-3.14, -7.67, 11.36], [-1.57, -10.41, 11.76], [-1.56, -6.31, 13.91], [-3.08, -9.1, 14.0], [-2.25, -10.67, 16.37], [-0.92, -7.71, 16.92], [-9.42, -10.3, 6.55], [-9.42, -7.12, 6.9], [-7.85, -8.97, 8.93], [-9.42, -11.72, 9.36], [-9.43, -7.67, 11.36], [-7.85, -10.41, 11.76], [-7.79, -6.34, 13.77], [-9.43, -8.99, 14.15], [-8.34, -10.74, 16.21], [-7.25, -7.69, 16.56], [-1.21, -2.06, 29.39], [-5.49, -10.26, 29.32], [-6.77, -2.28, 29.49], [-2.7, -9.92, 29.11], [-6.18, -0.37, 28.27], [-1.53, -0.14, 28.24], [-8.58, -0.4, 28.58], [-3.86, -0.41, 28.64], [-0.36, -9.84, 27.76], [-5.1, -2.47, 27.5], [-7.08, -10.17, 27.41], [-2.38, -2.12, 27.25], [-2.31, -10.96, 26.35], [-7.07, -1.29, 26.36], [-5.06, -11.32, 26.25], [-0.35, -0.96, 26.2], [-1.47, -3.08, 25.33], [-6.19, -9.2, 25.36], [-3.84, -9.13, 25.34], [-8.56, -9.12, 25.45], [-2.54, -0.99, 24.53], [-7.26, -11.29, 24.54], [-5.32, -1.27, 24.37], [-0.6, -11.0, 24.35], [-0.58, -2.15, 23.33], [-5.32, -10.13, 23.32], [-7.28, -2.44, 23.2], [-2.55, -9.83, 23.15], [-6.21, -0.36, 22.34], [-1.49, -0.11, 22.33], [-8.57, -0.22, 22.36], [-3.86, -0.27, 22.36], [-0.3, -9.76, 21.42], [-5.03, -2.5, 21.39], [-7.09, -10.15, 21.34], [-2.39, -2.13, 21.34], [-2.39, -10.83, 20.44], [-7.15, -1.46, 20.45], [-5.13, -11.31, 20.17], [-0.43, -0.96, 20.15], [-1.54, -2.99, 19.37], [-6.23, -9.28, 19.36], [-3.84, -9.3, 18.95], [-8.57, -8.89, 18.96], [-2.85, -0.93, 18.8], [-7.55, -11.37, 18.8], [-5.41, -1.4, 18.55], [-0.72, -10.87, 18.48], [-1.21, -7.96, 29.39], [-5.49, -4.35, 29.32], [-6.77, -8.18, 29.49], [-2.7, -4.02, 29.11], [-6.18, -6.27, 28.27], [-1.53, -6.04, 28.24], [-8.58, -6.3, 28.58], [-3.86, -6.31, 28.64], [-0.36, -3.94, 27.76], [-5.1, -8.38, 27.5], [-7.08, -4.27, 27.41], [-2.38, -8.02, 27.25], [-2.31, -5.06, 26.35], [-7.07, -7.19, 26.36], [-5.06, -5.42, 26.25], [-0.35, -6.86, 26.2], [-1.47, -8.98, 25.33], [-6.19, -3.3, 25.36], [-3.84, -3.23, 25.34], [-8.56, -3.22, 25.45], [-2.54, -6.89, 24.53], [-7.26, -5.39, 24.54], [-5.32, -7.17, 24.37], [-0.6, -5.1, 24.35], [-0.59, -8.05, 23.33], [-5.32, -4.22, 23.32], [-7.28, -8.35, 23.2], [-2.55, -3.92, 23.16], [-6.21, -6.26, 22.33], [-1.5, -6.01, 22.33], [-8.57, -6.11, 22.36], [-3.86, -6.16, 22.36], [-0.31, -3.86, 21.42], [-5.01, -8.41, 21.42], [-7.11, -4.24, 21.33], [-2.38, -8.02, 21.33], [-2.44, -4.9, 20.47], [-7.13, -7.35, 20.46], [-5.17, -5.4, 20.15], [-0.44, -6.85, 20.14], [-1.51, -8.9, 19.37], [-6.27, -3.38, 19.33], [-3.87, -3.44, 18.88], [-8.61, -3.03, 18.97], [-2.89, -6.81, 18.8], [-7.65, -5.5, 18.74], [-5.48, -7.29, 18.53], [-0.87, -4.98, 18.47]], "largest_force_eV_per_A": 0.016}, "run_times": ["structure search with the learned potential PET-MAD and D3 (156 atoms): 309 s on 16 vCPUs (AMD EPYC).", "r²SCAN+rVV10 relaxation of a slab in our DFT code, 3 runs (60 to 156 atoms): 32 to 202 s each on 16 vCPUs (AMD EPYC).", "r²SCAN+rVV10 single point of a slab in our DFT code, 3 runs (60 to 156 atoms): 29 to 270 s each on 16 vCPUs (AMD EPYC)."]}